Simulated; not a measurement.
{"formula": "BaNb2O6", "space_group": "Pbam", "property": "vacancy", "of": {"defect": "Nb vacancy", "charge": 0}, "method": {"name": "r²SCAN supercell, relaxed in a fixed cell", "program": "our DFT code", "known_error": "In 25 pure metals the vacancy's energy was 0.3 eV from the measured one on average and up to 1.1 eV off, and five vacancies other than O's in compounds with a gap were 0.2 to 1.1 eV too low; no alloy or metallic compound was checked, and of magnetic compounds only two oxides, whose O vacancies were 0.3 and 0.9 eV too high."}, "notes": ["It is in a supercell of 108 atoms that repeats every 12.3 Å.", "In the compound the chemical potential of Nb is at most its element's, and wherever it is lower, the vacancy costs less by as much.", "Only the neutral defect was calculated, though in a crystal with a gap a charged one may cost less.", "The remaining notes are on the crystal's structure and ground state.", "A measured crystal that otherwise matches it is reported with a distortion to a lower symmetry, which the calculated one lacks.", "In a wide-gap oxide of Ti, V, Nb, Ta, Mo or W, the gap in r²SCAN is typically 0 to 15% below the measured edge of absorption, by our tests."], "caution": "Some of these results are doubtful; see the notes after them.", "structure": {"cell": {"a": 6.13, "b": 10.47, "c": 3.897}, "sites": [["Ba", "2a", 0, 0, 0], ["Nb", "4h", 0.0447, 0.3483, 0.5], ["O", "4g", 0.0925, 0.3483, 0], ["O", "4h", 0.1136, 0.8048, 0.5], ["O", "4h", 0.1955, 0.5397, 0.5]], "relaxed_in": "r²SCAN", "starting_structure": "a measured one from the Crystallography Open Database"}, "values": {"formation_energy_with_its_atom_put_in_its_element_eV": 13.71, "the_same_with_no_atom_moved_eV": 18.93, "element_as": "bcc Nb (space group Im-3m)", "change_of_net_moment_muB": 1.0, "is_lower_by_another_search": true}, "ground_state": {"method": "r²SCAN", "program": "our DFT code", "energy_above_hull_meV_per_atom": 0, "magnetic_order": "none"}, "notes_on_the_results": {"notes": ["Relaxing moves the nearest atoms: 6 O by between 0.94 Å inwards and 0.33 Å outwards. That counts only the distance from the site, and the whole move is up to 1.70 Å. The distances that shorten by 0.4 Å or more, to under 3.6 Å, are 1 O–O from 2.82 to 1.29 Å, 1 O–O from 2.82 to 1.40 Å, 3 Ba–O from 3.69 to 3.24 Å, 1 Ba–O from 3.69 to 3.29 Å, 1 Ba–O from 4.43 to 3.60 Å, 1 Nb–O from 4.80 to 3.33 Å and 5 more, which may include new bonds.", "The crystal's gap in r²SCAN is 3.09 eV, and the vacancy leaves 1.0 empty states in it, about 1.7 eV above the valence band.", "A learned potential (PET-OMat) gave DFT its first guess. It also pushed the atoms around this vacancy to look for other minima, and the lowest that it reached in that way led DFT to the same energy as another starting structure. Six further starting structures for DFT had a new bond or two between the vacancy's anions. Those gave no clearly lower form. Also relaxed: the same site from a starting structure with bonded anions, 1.17 eV higher (its largest move is O's 1.31 Å and its shortest new contact is O–O at 1.24 Å); the same site from a starting structure with bonded anions, 1.30 eV higher (its largest move is O's 1.51 Å and its shortest new contact is O–O at 1.26 Å); the same site from a starting structure with bonded anions, 1.61 eV higher (its largest move is O's 1.21 Å, its shortest new contact is O–O at 1.32 Å and its highest filled level lies about 0.7 eV above the valence band); the same site from the undistorted crystal, 2.84 eV higher; the same site from a starting structure with bonded anions, 3.34 eV higher.", "Our separate study of its charges, by VASP in the same functional, gave the neutral vacancy 13.20 eV against its element. So a lower form may have been missed here, though that study's supercell and single k-point may account for a few tenths of an eV.", "The remaining notes are on the crystal's structure and ground state.", "The crystal's relaxation began in space group P2_1/c with 18 atoms in the primitive cell, and ended within 0.03 Å of the higher symmetry of space group Pbam."]}, "run_times": {"this_property": ["The learned potential PET-OMat, relaxations of a supercell with a vacancy (107 atoms, 1 defect position): 10 min on 16 vCPUs (AMD EPYC).", "Our DFT code, r²SCAN relaxation in a fixed cell, 19 runs (6 k-points): from 66 s (108 atoms, 7 steps) to 3.7 min (107 atoms, 22 steps) on 16 vCPUs (AMD EPYC), summing to 56 min.", "Our DFT code, r²SCAN single point, 21 runs (107 atoms, spin-polarised): from 45 s (6 k-points) to 2.9 min (16 k-points) on 16 vCPUs (AMD EPYC), summing to 27 min.", "Our DFT code, r²SCAN single point, 2 runs (18 atoms): 13 s (36 k-points) and 19 s (96 k-points) on 4 vCPUs (AMD EPYC).", "Together these used 25 vCPU-hours.", "Its runs, timed or not, include those on the perfect crystal, but not any shared ones behind its element's energy."]}}